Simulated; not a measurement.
{"formula": "C24H28N4O4", "space_group": "P-1", "property": "effective masses", "method": {"name": "r²SCAN+rVV10 without spin–orbit coupling or phonons, as the bare bands' conductivity masses, averaged over each edge's carriers at 300 K", "program": "The DFT code and BoltzTraP2 26.3.1"}, "notes": ["A carrier's mass is the harmonic mean over directions.", "The distance to the next band is the least at one k-point, among the states within 0.1 eV of the edge.", "A density-of-states mass gives the effective density of states at 300 K, and can lie under the conductivity mass where a band isn't parabolic.", "Values are capped at 50 mₑ. A heavier mass is only rough, and the interpolation's noise can make it far too light.", "Coordinates of k are in the reciprocal axes of the conventional cell.", "The remaining notes are on the crystal's structure and ground state.", "In a crystal of molecules, the gap in r²SCAN+rVV10 was typically 35 to 45% narrower than by G₀W₀ in our tests."], "caution": "The crystal's structure or ground state is in some doubt; see the notes after the results.", "values": {"electron_mass_mₑ": 19, "electron_masses_by_direction_mₑ": {"at 2° from c": 7.0, "at 3° from the normal to the ac plane": "over 50", "at 2° from the normal to the bc plane": "over 50"}, "electron_density_of_states_mass_mₑ": 13, "effective_density_of_conduction_states_at_300_K_per_cm3": 1.2e+21, "conduction_bottom_at": "Γ", "distance_to_the_next_conduction_band_eV": 0.14, "hole_mass_mₑ": 15, "hole_masses_by_direction_mₑ": {"at 4° from c": 6.4, "at 6° from the normal to the bc plane": 38, "at 2° from the normal to the ac plane": "over 50"}, "hole_density_of_states_mass_mₑ": 9.4, "effective_density_of_valence_states_at_300_K_per_cm3": 7.2e+20, "valence_top_at": "zone-boundary point k = (0, 0.5, 0)", "distance_to_the_next_valence_band_eV": 0.46}, "structure": {"cell": {"a": 6.068, "b": 9.329, "c": 9.497, "alpha": 86.59, "beta": 72.22, "gamma": 86.2}, "sites": [["C", "2i", 0.0161, 0.4715, 0.1921], ["C", "2i", 0.0428, 0.7724, 0.5403], ["C", "2i", 0.0659, 0.793, 0.3826], ["C", "2i", 0.06, 0.3105, 0.2144], ["C", "2i", 0.094, 0.1367, 0.8171], ["C", "2i", 0.1226, 0.1589, 0.6667], ["C", "2i", 0.1214, 0.8366, 0.0796], ["C", "2i", 0.1742, 0.2668, 0.3363], ["C", "2i", 0.2815, 0.7644, 0.2776], ["C", "2i", 0.3085, 0.7861, 0.1277], ["C", "2i", 0.3045, 0.3853, 0.3755], ["C", "2i", 0.3317, 0.1315, 0.2876], ["H", "2i", 0.115, 0.4829, 0.7133], ["H", "2i", 0.1428, 0.853, 0.9623], ["H", "2i", 0.1594, 0.266, 0.1087], ["H", "2i", 0.1779, 0.5257, 0.1676], ["H", "2i", 0.1893, 0.478, 0.4192], ["H", "2i", 0.2415, 0.0983, 0.8531], ["H", "2i", 0.2392, 0.0536, 0.2491], ["H", "2i", 0.2915, 0.1365, 0.5885], ["H", "2i", 0.3868, 0.3447, 0.4582], ["H", "2i", 0.3924, 0.0806, 0.3761], ["H", "2i", 0.4266, 0.7223, 0.3141], ["H", "2i", 0.4419, 0.4214, 0.2782], ["H", "2i", 0.475, 0.7591, 0.0487], ["H", "2i", 0.4843, 0.1616, 0.1975], ["O", "2i", 0.1589, 0.7586, 0.7382], ["O", "2i", 0.2862, 0.4606, 0.916], ["N", "2i", 0.0752, 0.4962, 0.9337], ["N", "2i", 0.2185, 0.7888, 0.5852]], "relaxed_in": "r²SCAN+rVV10", "starting_structure": "a measured one from the Crystallography Open Database"}, "ground_state": {"method": "r²SCAN+rVV10", "program": "dft", "energy_above_hull_meV_per_atom": 297, "magnetic_order": "none"}, "notes_on_the_results": {"notes": ["Electrons, whose edge lies at Γ: 7.04 mₑ at 2° from c, 110 at 3° from the normal to the ac plane and 230 at 2° from the normal to the bc plane, with a harmonic mean of 19.3. Their density-of-states mass, with all bands and valleys, is 12.9 mₑ. At the edge's own wavevector, the next band lies 0.27 eV higher. Among the states within 0.1 eV of the edge, that vertical distance falls to about 0.14 eV.", "Holes, whose edge lies at the zone-boundary point k = (0, 0.5, 0): 6.42 mₑ at 4° from c, 38.4 at 6° from the normal to the bc plane and 82 at 2° from the normal to the ac plane, with a harmonic mean of 15.5. Their density-of-states mass, with all bands and valleys, is 9.38 mₑ. At the edge's own wavevector, the next band lies 0.59 eV lower. Among the states within 0.1 eV of the edge, that vertical distance falls to about 0.46 eV.", "The remaining notes are on the crystal's structure and ground state.", "Its volume ends 8% smaller than in the measured structure from which it began. The calculation leaves out thermal and zero-point expansion.", "Another structure of this formula, a measured one (COD 2231669) in space group C2/c, made of separate C₆H₇ON molecules, lies 154 meV per atom below the crystal."], "on_the_method": {"known_error": "We have no test on crystals of molecules or on bands as narrow as its electrons' and holes', whose masses depend strongly on the functional, and whose real carriers often hop as small polarons."}}, "run_times": {"this_property": ["r²SCAN+rVV10 single point with band energies, 4 runs (60 atoms, 24 k-points): from 12 s (bands at 58 k-points) to 50 s (bands at 320 k-points) on 16 vCPUs, summing to 2.5 min.", "BoltzTraP2, band interpolation and Boltzmann transport (60 atoms, 4 bands, 322 irreducible k-points): 3 s on 4 vCPUs (AMD EPYC).", "Together these used 40 vCPU-minutes."]}}